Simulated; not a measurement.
{"material": "Hf0.5Zr0.5O2 with Sr on 3.12% of the cation sites and compensating vacancies on 1.56% of the O sites, as a (111) film at +2% biaxial strain", "series": ["Hf0.5Zr0.5O2 with 1 Sr on cation sites and 1 anion vacancy, in a cell of 32 formula units, as a (111) film: the strain changes", "Fluorite oxides with 1 Sr on cation sites and 1 anion vacancy, in a cell of 32 formula units, as a (111) film at +2% strain: the host changes", "Hf0.5Zr0.5O2 with 1 X on cation sites and 1 anion vacancy, in a cell of 32 formula units, as a (111) film at +2% strain: the element X changes", "Hf0.5Zr0.5O2 with n Sr on cation sites and n anion vacancies, in a cell of 32 formula units, as a (111) film at +2% strain: the number n changes"], "method": "Plane-wave PAW DFT in our DFT code, with static nuclei, in a neutral periodic cell of 32 formula units, Zr16Hf15SrO63. Structures were searched with the learned potential PET-MAD, which also proposed the steps, and relaxed on r²SCAN+rVV10's forces at the k-point (¼, ¼, ¼). Values in r²SCAN, PBEsol and LDA are each relaxed again in that functional, on its own lattice, and HSE06's are single points on the r²SCAN+rVV10 structures. Energies, gaps and charges are taken on four k-points that include Γ, after a search for lower electronic states, which also tries spin in the main method, and in the others if the gap is narrow. A gap is between the last filled and the first empty level there, a defect's included. The smooth cutoff is centred at 570 eV, or 510 eV in HSE06. The film is a bulk cell with no surfaces, whose plane is held at this strain from the same composition's stress-free polar phase (positive is tensile). It can stretch and shear out of that plane. The polar phase's long axis is a, its polar and spacer layers alternate along b, and its polar axis is c. Space groups are those of the pure oxides. The starting state was tested for a plateau by relaxing its atoms further, towards 0.001 eV/Å, and then its cell if they moved, and any fall of over 0.5 meV per formula unit was kept. The reversed states and any minimum on a route weren't tested so. The cations are in one fixed quasi-random arrangement. Coordinations are Hoppe's effective ones, with their weighted bond lengths. The dopants' and vacancies' sites aren't searched again in the reversed state, so it can differ in energy. Uniform reversal is a climbing elastic band on which the rows of anions along c are held in step, as is the ions' net shift along a and b. The atoms are otherwise free. A barrier is its top over the starting state. That top wasn't tested for a second unstable direction, so a lower way may lie beside it. The polarisation is half the charge that a reversal moves along c, by Berry phases. Those phases, and the images' and the reversed state's energies, are at (¼, ¼, ¼). The steepest slope is the field along c at which the band's own path would run downhill throughout. Nothing is relaxed in a field, so it only estimates the intrinsic coercive field. Real films switch by nuclei and moving walls, at lower fields. The free path holds no atoms, and its barrier depends on the cell's size. It was searched with PET-MAD, on which its way between the saddles rests. The other methods have only the saddle that is highest in the main one.", "known_errors": ["The checks against measurements give mean differences, for r²SCAN+rVV10 unless another method is named. Our marks were set beforehand. A value's is in brackets, and changes between compositions or stresses have to be within 50% of their size, with 80% going the right way.", "The polarisation by the tetragonal route, against spontaneous ones inferred from Y-doped HfO2 films: 12% off on 3 values (mark 20%). This met our marks.", "That polarisation, against √3 times the remanent one of (111) HfO2 films with Ce, Y or Zr: 2.1 times as large on 5 values (mark 20%); the changes are 46% off; 2 of 2 go the right way. This missed our marks. A remanent value counts only the part of a film that is polar and switches.", "The steepest slope of a uniform reversal's energy against its polarisation, on the route where it's least, against the coercive fields along c of (111) HfO2 films with Ce, Y or Zr: 7.7 times as large on 5 values (mark 50%). This missed our marks. Films switch by nuclei and moving walls.", "Barriers have no measured values. Other dopants weren't checked, nor the effects of vacancies or strain.", "VASP's r²SCAN+rVV10 differs by 4% on 22 barriers (of 74 meV per formula unit on average).", "In undoped crystals, on 24 barriers (of 106 meV per formula unit on average), the differences from the RPA are 5% for r²SCAN+rVV10, 7% for r²SCAN, 5% for PBEsol, 9% for LDA and 12% for HSE06.", "The free path is searched twice, the second time harder, and the lower sound one is kept. ", "Our DFT code warns that the Berry phases' mesh is coarse, but 2×2×4 k-points changed 15 polarisations by 0.3% at most.", "Another quasi-random arrangement of the dopants changed 48 uniform barriers by 11% on average, and 37 meV per formula unit at most."], "doubts": ["Some of these results are doubtful; see the notes after them."], "starting_state": {"r²SCAN+rVV10": {"a_b_c_A": [5.305, 5.089, 5.119], "angles_deg": [91.4, 91.4, 91.3], "volume_per_cation_site_A3": 34.53, "by_element": {"Sr": {"coordination": 6.3, "bond_A": 2.456, "bader_charge_e": 1.59}, "Hf": {"coordination": 6.6, "bond_A": 2.138, "bader_charge_e": 2.73}, "Zr": {"coordination": 6.5, "bond_A": 2.15, "bader_charge_e": 2.69}, "O": {"coordination": 3.3, "bond_A": 2.146, "bader_charge_e": -1.36}}, "mean_anion_shifts_from_fluorite_A": {"tetragonal_along_a": 0.356, "polar_along_c": 0.259, "antipolar_along_c": 0.258}, "mean_stress_in_the_plane_GPa": 6.3}, "gap_eV": {"r²SCAN+rVV10": 4.03, "HSE06": 5.14}}, "uniform_reversal": {"by the tetragonal structure": {"motion": "The threefold oxygens go back through their fluorite sites, and the same layers end polar.", "barrier_meV_per_formula_unit": {"r²SCAN+rVV10": 34.4, "r²SCAN": 34.5, "PBEsol": 32.6, "HSE06": 35.2}, "polarisation_uC_per_cm2": {"r²SCAN+rVV10": 41.9, "r²SCAN": 40.1, "PBEsol": 43.2}, "steepest_slope_as_a_field_there_and_back_MV_per_cm": {"r²SCAN+rVV10": [8.9, 4.1], "r²SCAN": [8.4, 3.7], "PBEsol": [8.8, 4.4]}, "reversed_state's_energy_meV_per_formula_unit": {"r²SCAN+rVV10": 16.8, "r²SCAN": 15.2, "PBEsol": 14.4}, "r²SCAN+rVV10": {"tetragonal_minimum": "none, so the band may pass by other structures", "polarisation_normal_to_the_film_uC_per_cm2": 23.8, "anions'_mean_travel_against_the_cations_A": 0.468, "effective_charge_of_an_anion_over_that_travel_e": -1.96, "images": {"charge_switched_uC_per_cm2": [0.0, 5.4, 11.4, 18.3, 25.2, 31.1, 39.9, 47.3, 54.1, 59.8, 69.9, 77.7, 83.9], "energy_meV_per_formula_unit": [0.0, 4.9, 15.9, 27.1, 33.1, 34.1, 31.9, 29.4, 28.8, 28.6, 26.5, 20.0, 16.8], "largest_force_left_eV_per_A": 0.05}}, "top": {"r²SCAN+rVV10": {"a_b_c_A": [5.244, 5.112, 5.107], "angles_deg": [91.3, 92.3, 91.8], "volume_per_cation_site_A3": 34.17, "by_element": {"Sr": {"coordination": 6.8, "bond_A": 2.457, "bader_charge_e": 1.6}, "Hf": {"coordination": 6.3, "bond_A": 2.129, "bader_charge_e": 2.73}, "Zr": {"coordination": 6.2, "bond_A": 2.141, "bader_charge_e": 2.69}, "O": {"coordination": 3.2, "bond_A": 2.139, "bader_charge_e": -1.36}}, "mean_anion_shifts_from_fluorite_A": {"tetragonal_along_a": 0.296, "polar_along_c": 0.079, "antipolar_along_c": 0.068}, "mean_stress_in_the_plane_GPa": 3.6}, "gap_eV": {"r²SCAN+rVV10": 4.36, "HSE06": 5.5}}}, "with the layers changing roles": {"motion": "The spacer layers turn polar as the polar ones turn into spacers. Halfway is the Pbcn structure, or the tetragonal one where the antipolar shift vanishes.", "barrier_meV_per_formula_unit": {"r²SCAN+rVV10": 70.9, "r²SCAN": 48.4, "PBEsol": 68.9, "HSE06": 39.4}, "HSE06_along_the_band": {"about": "The r²SCAN+rVV10 top is image 7, where the start is 0. HSE06 was run on each inner image whose r²SCAN+rVV10 energy over the start is positive and exceeds 80% of HSE06's at that top, and its highest counts as its top. Its own path wasn't relaxed.", "energy_by_image_meV_per_formula_unit": {"2": 17.1, "3": 27.1, "4": 31.0, "5": 32.3, "6": 33.5, "7": 37.1, "8": 39.4, "9": 36.7, "10": 26.2}}, "another_way": "In r²SCAN+rVV10 this band keeps an antipolar shift halfway, as the Pbcn structure does. A second band to the same state, begun by the tetragonal structure, has a barrier of 42.1 meV per formula unit. So this route's other values aren't for the lowest way to that state.", "polarisation_uC_per_cm2": {"r²SCAN+rVV10": 44.7, "r²SCAN": 42.4, "PBEsol": 45.4, "LDA": 47.9}, "steepest_slope_as_a_field_there_and_back_MV_per_cm": {"r²SCAN+rVV10": [12.8, 12.1], "r²SCAN": [9.7, 9.5], "PBEsol": [12.6, 12.1]}, "reversed_state's_energy_meV_per_formula_unit": {"r²SCAN+rVV10": 11.5, "r²SCAN": 10.3, "PBEsol": 11.2, "LDA": 12.7}, "no_field": "In LDA the band takes another way, or is too irregular for one.", "antipolar_shift_near_halfway_A": {"r²SCAN+rVV10": 0.29, "r²SCAN": 0.32, "PBEsol": 0.28, "LDA": 0.01}, "r²SCAN+rVV10": {"polarisation_normal_to_the_film_uC_per_cm2": 25.4, "anions'_mean_travel_against_the_cations_A": 0.5, "effective_charge_of_an_anion_over_that_travel_e": -1.96, "images": {"charge_switched_uC_per_cm2": [0.0, 7.4, 15.2, 23.2, 30.9, 37.9, 44.6, 51.3, 58.6, 66.0, 73.9, 82.0, 89.4], "energy_meV_per_formula_unit": [0.0, 9.2, 29.9, 48.3, 59.6, 66.2, 69.7, 70.9, 68.2, 58.1, 39.6, 19.9, 11.5], "largest_force_left_eV_per_A": 0.03}}, "top": {"r²SCAN+rVV10": {"a_b_c_A": [5.482, 5.056, 5.183], "angles_deg": [91.1, 88.8, 89.7], "volume_per_cation_site_A3": 35.9, "by_element": {"Sr": {"coordination": 6.1, "bond_A": 2.448, "bader_charge_e": 1.6}, "Hf": {"coordination": 5.7, "bond_A": 2.088, "bader_charge_e": 2.73}, "Zr": {"coordination": 5.7, "bond_A": 2.108, "bader_charge_e": 2.69}, "O": {"coordination": 2.9, "bond_A": 2.102, "bader_charge_e": -1.36}}, "mean_anion_shifts_from_fluorite_A": {"tetragonal_along_a": 0.45, "polar_along_c": -0.028, "antipolar_along_c": 0.28}, "mean_stress_in_the_plane_GPa": 2.9}, "gap_eV": {"r²SCAN+rVV10": 4.17, "HSE06": 5.3}}}, "across the cation planes": {"motion": "The threefold oxygens go on through a plane of cations, by the Pbcm structure. That moves charge the opposite way to the other two routes.", "barrier_meV_per_formula_unit": {"r²SCAN+rVV10": 155.2, "r²SCAN": 164.6, "PBEsol": 153.4, "LDA": 155.4, "HSE06": 179.3}, "polarisation_uC_per_cm2": {"r²SCAN+rVV10": 68.9, "r²SCAN": 70.6, "PBEsol": 68.7, "LDA": 68.1}, "steepest_slope_as_a_field_there_and_back_MV_per_cm": {"r²SCAN+rVV10": [18.1, 16.2], "r²SCAN": [18.4, 16.8], "PBEsol": [18.5, 16.5], "LDA": [19.9, 17.2]}, "reversed_state's_energy_meV_per_formula_unit": {"r²SCAN+rVV10": 0.3, "r²SCAN": -0.5, "PBEsol": -0.3, "LDA": 0.1}, "r²SCAN+rVV10": {"polarisation_normal_to_the_film_uC_per_cm2": 39.2, "anions'_mean_travel_against_the_cations_A": 0.745, "effective_charge_of_an_anion_over_that_travel_e": -2.03, "images": {"charge_switched_uC_per_cm2": [0.0, 8.3, 19.3, 32.5, 48.7, 67.2, 86.0, 103.2, 117.8, 129.3, 137.8], "energy_meV_per_formula_unit": [0.0, 9.5, 45.3, 95.3, 138.0, 154.6, 137.4, 93.9, 44.4, 10.3, 0.3], "largest_force_left_eV_per_A": 0.06}}, "top": {"r²SCAN+rVV10": {"a_b_c_A": [5.341, 5.027, 5.072], "angles_deg": [92.7, 91.6, 91.6], "volume_per_cation_site_A3": 33.98, "by_element": {"Sr": {"coordination": 6.6, "bond_A": 2.482, "bader_charge_e": 1.59}, "Hf": {"coordination": 6.2, "bond_A": 2.129, "bader_charge_e": 2.72}, "Zr": {"coordination": 6.0, "bond_A": 2.13, "bader_charge_e": 2.67}, "O": {"coordination": 3.1, "bond_A": 2.122, "bader_charge_e": -1.35}}, "mean_anion_shifts_from_fluorite_A": {"tetragonal_along_a": 0.348, "polar_along_c": 0.617, "antipolar_along_c": 0.614}, "mean_stress_in_the_plane_GPa": 6.9}, "gap_eV": {"r²SCAN+rVV10": 3.91, "HSE06": 4.97}}}}, "easiest_uniform_route": {"r²SCAN+rVV10": "by the tetragonal structure", "r²SCAN": "by the tetragonal structure", "PBEsol": "by the tetragonal structure", "HSE06": "by the tetragonal structure", "note": "r²SCAN+rVV10 counts the second band with the layers changing roles. The other methods have only the first bands."}, "lowest_free_path_found": {"search": "PET-MAD relaxed 14 paths, towards 3 reversed states. The one that was kept, by its r²SCAN+rVV10 top, began as the route by the tetragonal structure, taken as a moving front. It has 3 high summits in PET-MAD, of which r²SCAN+rVV10 refined 2. No path began from the second, lower band with the layers changing roles, which might have led to a lower one.", "barrier_meV_per_formula_unit": {"r²SCAN+rVV10": 22.8, "r²SCAN": 23.0, "PBEsol": 20.9, "LDA": 17.5, "HSE06": 23.6}, "r²SCAN+rVV10": {"barrier_eV_per_cell": 0.73, "barrier_over_the_lowest_uniform_one": 0.66, "rows_of_oxygen_at_the_top": {"under a fifth of the way": 1, "on their way": 7, "over four fifths of the way": 0}}, "top": {"r²SCAN+rVV10": {"a_b_c_A": [5.242, 5.104, 5.109], "angles_deg": [91.4, 92.3, 91.9], "volume_per_cation_site_A3": 34.11, "by_element": {"Sr": {"coordination": 7.3, "bond_A": 2.5, "bader_charge_e": 1.6}, "Hf": {"coordination": 6.3, "bond_A": 2.124, "bader_charge_e": 2.73}, "Zr": {"coordination": 6.4, "bond_A": 2.146, "bader_charge_e": 2.69}, "O": {"coordination": 3.2, "bond_A": 2.139, "bader_charge_e": -1.36}}, "mean_anion_shifts_from_fluorite_A": {"tetragonal_along_a": 0.299, "polar_along_c": 0.099, "antipolar_along_c": 0.07}, "mean_stress_in_the_plane_GPa": 3.0}, "gap_eV": {"r²SCAN+rVV10": 4.48, "HSE06": 5.63}}}, "changes": {"from": "Hf0.5Zr0.5O2 with Sr on 3.12% of the cation sites and compensating vacancies on 1.56% of the O sites, as a (111) film at 0% biaxial strain", "the barrier to uniform reversal by the tetragonal structure, in meV per formula unit": {"r²SCAN+rVV10": -23.4, "r²SCAN": -22.8, "PBEsol": -21.9, "HSE06": -18.3, "methods_agree_on_the_sign": "yes among these, but there is no value in LDA"}, "the barrier to uniform reversal with the layers changing roles, in meV per formula unit": "Not compared, as the two cases' bands pass by different structures halfway.", "the barrier to uniform reversal across the cation planes, in meV per formula unit": {"r²SCAN+rVV10": 7.9, "r²SCAN": 6.5, "PBEsol": 4.5, "LDA": 7.2, "HSE06": 5.5, "methods_agree_on_the_sign": "yes"}, "the barrier on the lowest free path found, in meV per formula unit": {"r²SCAN+rVV10": -24.5, "r²SCAN": -23.9, "PBEsol": -23.3, "LDA": -22.4, "HSE06": -20.4, "methods_agree_on_the_sign": "yes"}, "the polarisation that reverses by the tetragonal structure, in μC/cm²": {"r²SCAN+rVV10": -6.8, "r²SCAN": -7.0, "PBEsol": -6.2, "methods_agree_on_the_sign": "yes among these, but there is no value in LDA"}, "the polarisation that reverses across the cation planes, in μC/cm²": {"r²SCAN+rVV10": 3.7, "r²SCAN": 4.2, "PBEsol": 3.6, "LDA": 3.0, "methods_agree_on_the_sign": "yes"}}, "r²SCAN+rVV10_structure_at_the_top_by_the_tetragonal_structure": {"cell_A": [[10.486, -0.075, -0.166], [-0.248, 10.219, -0.166], [-0.248, -0.075, 10.211]], "fractional_positions": {"Sr": "0.9914 0.9914 0.0071", "Hf": "0.0093 0.0129 0.5129; 0.9916 0.2609 0.7710; 0.0085 0.5043 0.5045; 0.9946 0.7536 0.2702; 0.2541 0.2469 0.5051; 0.2583 0.7481 0.5070; 0.4939 0.2521 0.2659; 0.4975 0.2580 0.7620; 0.5040 0.5014 0.0135; 0.5053 0.5097 0.5129; 0.5016 0.7518 0.2689; 0.7418 0.0149 0.7532; 0.7435 0.2452 0.0162; 0.7588 0.2427 0.5040; 0.7446 0.7428 0.0235", "Zr": "0.9971 0.2475 0.2573; 0.0080 0.5075 0.0221; 0.0101 0.7367 0.7544; 0.2455 0.9953 0.2587; 0.2373 0.0027 0.7570; 0.2508 0.2359 0.0057; 0.2526 0.4958 0.2589; 0.2415 0.4935 0.7643; 0.2613 0.7421 0.0103; 0.5013 0.0057 0.0159; 0.5012 0.0113 0.5135; 0.4999 0.7482 0.7579; 0.7449 0.9991 0.2572; 0.7472 0.4923 0.2640; 0.7497 0.5023 0.7643; 0.7604 0.7483 0.5131", "O": "0.1499 0.1327 0.1460; 0.1012 0.1377 0.3895; 0.1520 0.1319 0.6303; 0.1083 0.1356 0.8745; 0.0938 0.3810 0.1474; 0.1571 0.3897 0.4004; 0.0833 0.3880 0.6467; 0.1515 0.3768 0.8961; 0.1589 0.6225 0.1362; 0.1050 0.6374 0.3908; 0.1508 0.6371 0.6407; 0.1058 0.6200 0.8874; 0.1066 0.8692 0.1701; 0.1636 0.8975 0.4208; 0.0804 0.8940 0.6596; 0.1595 0.8666 0.8937; 0.3968 0.1230 0.1358; 0.3548 0.1267 0.3849; 0.3980 0.1266 0.6345; 0.3530 0.1090 0.8903; 0.3460 0.3674 0.1473; 0.4049 0.3723 0.3980; 0.3377 0.3664 0.6504; 0.4032 0.3612 0.8996; 0.4066 0.6205 0.1418; 0.3569 0.6243 0.3891; 0.3982 0.6213 0.6357; 0.3558 0.6111 0.8923; 0.3529 0.8727 0.1446; 0.4060 0.8695 0.3961; 0.3404 0.8677 0.6513; 0.4248 0.8554 0.9033; 0.6416 0.1232 0.1371; 0.6027 0.1268 0.3844; 0.6453 0.1441 0.6342; 0.5969 0.1305 0.8855; 0.5938 0.3712 0.1430; 0.6531 0.3771 0.3977; 0.5849 0.4000 0.6570; 0.6544 0.3855 0.8990; 0.6499 0.6178 0.1432; 0.6048 0.6287 0.3912; 0.6514 0.6404 0.6427; 0.6036 0.6343 0.8950; 0.5989 0.8705 0.1435; 0.6579 0.8793 0.3998; 0.5876 0.8987 0.6595; 0.7076 0.9005 0.9114; 0.8785 0.1338 0.1415; 0.8554 0.1136 0.3902; 0.8977 0.1222 0.6362; 0.8457 0.1491 0.8764; 0.8456 0.3778 0.1404; 0.9032 0.3650 0.3968; 0.8307 0.3638 0.6501; 0.9028 0.4013 0.8850; 0.9002 0.6263 0.1383; 0.8549 0.6174 0.3907; 0.9015 0.6122 0.6352; 0.8604 0.6692 0.8845; 0.8479 0.8652 0.1548; 0.9099 0.8641 0.4086; 0.8395 0.8640 0.6692"}}, "notes_on_the_results": {"doubts": ["In LDA, the reversed state of the route by the tetragonal structure distorted past our own limits for counting it as that phase, or changed its variant. It ended 0.28 Å rms from the pure polar phase, with 5 atoms over 0.7 Å from its sites, and 44% of the way to the tetragonal phase.", "In LDA the band with the layers changing roles settled on another way than in r²SCAN+rVV10, so its top (39.1 meV per formula unit) isn't counted as this route's barrier."]}, "run_times": ["tighter r²SCAN+rVV10 relaxations of the phases in our DFT code, 6 runs (95 atoms): 61 to 106 s each on 8 vCPUs (AMD EPYC 9755, Intel Xeon).", "one route's r²SCAN+rVV10 relaxations and elastic bands in our DFT code, with starts and steps from PET-MAD, 4 runs (95 atoms): 738 to 1,226 s each on 8 vCPUs (AMD EPYC 9755).", "a search for paths with PET-MAD, and its r²SCAN+rVV10 saddles in our DFT code, 2 runs (95 atoms): 1,028 to 1,677 s each on 16 vCPUs (AMD EPYC 9755, Intel Xeon Platinum 8488C).", "r²SCAN+rVV10 single points in our DFT code, with a search for lower electronic states and Bader charges (95 atoms): 1,740 s on 8 vCPUs (AMD EPYC 9755).", "the phases, bands and saddle relaxed again in r²SCAN, in our DFT code, with steps from PET-MAD (95 atoms): 2,637 s on 8 vCPUs (AMD EPYC 9755).", "tighter r²SCAN relaxations of the phases in our DFT code (95 atoms): 217 s on 8 vCPUs (AMD EPYC 9755).", "r²SCAN single points in our DFT code, with a search for lower electronic states (95 atoms): 811 s on 8 vCPUs (AMD EPYC 9755).", "the phases, bands and saddle relaxed again in PBEsol, in our DFT code, with steps from PET-MAD (95 atoms): 1,245 s on 8 vCPUs (AMD EPYC 9755).", "tighter PBEsol relaxations of the phases in our DFT code (95 atoms): 280 s on 8 vCPUs (AMD EPYC 9755).", "PBEsol single points in our DFT code, with a search for lower electronic states (95 atoms): 183 s on 8 vCPUs (AMD EPYC 9755).", "the phases, bands and saddle relaxed again in LDA, in our DFT code, with steps from PET-MAD (95 atoms): 1,506 s on 8 vCPUs (AMD EPYC 9755).", "tighter LDA relaxations of the phases in our DFT code (95 atoms): 231 s on 8 vCPUs (AMD EPYC 9755).", "LDA single points in our DFT code, with a search for lower electronic states (95 atoms): 247 s on 8 vCPUs (AMD EPYC 9755).", "HSE06 single points in our DFT code, with a search for lower electronic states, 2 runs (95 atoms): 75 to 99 s each on one H100.", "r²SCAN+rVV10 single points in our DFT code, with a search for lower electronic states and Berry phases (95 atoms): 2,472 s on 8 vCPUs (AMD EPYC 9755).", "r²SCAN single points in our DFT code, with a search for lower electronic states and Berry phases (95 atoms): 3,015 s on 8 vCPUs (AMD EPYC 9755).", "PBEsol single points in our DFT code, with a search for lower electronic states and Berry phases (95 atoms): 523 s on 8 vCPUs (AMD EPYC 9755).", "LDA single points in our DFT code, with a search for lower electronic states and Berry phases (95 atoms): 350 s on 8 vCPUs (AMD EPYC 9755).", "r²SCAN+rVV10 single points in our DFT code, with a search for lower electronic states (95 atoms): 270 s on 8 vCPUs (AMD EPYC 9755)."]}